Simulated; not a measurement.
{"material": "amorphous Ga₂Hf₂O₇ on InGaAs₂", "family": "amorphous insulators on silicon, germanium and other cubic channels", "design": {"channel": "InGaAs2", "host": "Ga", "guest": "Hf", "share": 0.5, "nitrogen": 0}, "what": "one periodic stack of amorphous Ga₂Hf₂O₇ and InGaAs₂(001), with two interfaces", "formula": "Ga52Hf28In24As40O110", "method": "A stack is periodic, with two abrupt interfaces on InGaAs₂(001), and has no native oxide, interlayer, hydrogen or fixed charge. Both of the channel's faces end in Ga and In. The insulator has just enough extra anions to take the electrons of the faces' cut bonds. The channel is an unstrained, ordered cell of eight atoms, and not a random alloy. The insulator was melted and quenched between the faces by the learned potential PET-MAD, with every mass set to 25 u, under restraints that keep the channel whole, its back bonds free of anions, the anions apart and the film unpolarised. Then r²SCAN relaxed it for up to about eight steps at one k-point, with the channel's inner planes held, and lined up the two sides by the potentials at their atoms. The insulator's edges are medians over 6 cells of the glass alone, which PET-MAD quenched and r²SCAN relaxed. They are from PBE0 with 1/ε∞ of exact exchange, in one snapshot of PET-MAD's zero-point and 300 K vibrations. The channel's edges are HSE06's at r²SCAN's lattice, with the valence edge raised as spin–orbit coupling raises r²SCAN's. The code is our DFT code, but for the channel's lattice and spin–orbit shift and the glass's ε∞, which are VASP's.", "check_against_measurements": {"summary": "This method failed its check, against internal photoemission from one group on 12 channels and photoemission from seven groups on silicon. Between channels, a change in the insulator's conduction edge over the channel's valence edge was 0.68 eV off (root mean square), where 0.5 was allowed and predicting no change gives 0.70. A change of insulator was 0.69 eV off for electrons, against 0.64, and 0.87 for holes, against 0.92. Without silica, both were about twice as far off as predicting no change. Against internal photoemission, the conduction edges of insulators other than silica lay 0.5 eV too low on silicon, on average, and 0.5 eV too high on germanium. Barriers for holes were 0.7 eV too high on average, and Al₂O₃'s and HfO₂'s on silicon 0.9 to 2.3 eV too high. Nine of the alloy channels weren't compared, SiGe among them. The channel's gap, which the barrier for electrons subtracts, is unchecked, as are the density, the permittivity and the bonds.", "properties": {}}, "caveats": ["The potential feels no long-range field, and it sets where the ions near the interface end up, and so the interface's dipole. Melting eight pairs again in r²SCAN moved their mean barriers by up to 0.7 eV, and the standard errors leave that out.", "A stack has a gap if r²SCAN gives it over 0.3 eV at its one k-point. The others are averaged in, and the mean is unsound if they are the majority.", "By our own rule, a cell is partly crystallised if its cations' strongest Bragg peak is over half a perfect crystal's. Glassy ones have 0.15 to 0.4 of it, and some lie between.", "The hybrid's gaps of these glasses can miss those of real films by about 2 eV either way. Silica's is 9.9 eV against a measured 8.9 (Afanas'ev and Stesmans, 2000)."], "against_photoemission": "This very pair wasn't compared. In the check's HfO₂ on InGaAs₂, the insulator's conduction edge over the channel's valence edge is within 0.1 eV of one group's measured value, and the barrier for holes is 0.55 eV above what follows from that group's gap of the insulator. This design may miss by another amount.", "this_stack": {"electron_barrier_ev": 1.927, "hole_barrier_ev": 3.15, "r2scan_gap_at_one_k_point_ev": 1.198}, "mean_of_all_stacks": {"electron_barrier_ev": 2.146, "hole_barrier_ev": 2.93, "percent_with_a_gap": 100.0}, "partly_crystallised": false, "strongest_bragg_peak_of_the_cations": 0.164, "mean_atom_of_the_channel_faces": {"bonds_to_insulator_anions": 2.375, "bonds_to_insulator_cations": 0.125, "bonds_along_the_face": 0.0, "share_with_under_four_bonds": 0.0}, "largest_force_left_ev_angstrom": 0.131, "quench_ps": 13.8, "structure_from_learned_potential": {"lattice_angstrom": [[11.782, 0.0, 0.0], [0.0, 11.782, 0.0], [0.0, 0.0, 32.986]], "sites_fractional": [["Ga", 0.9864, 0.0233, 0.4453], ["In", 0.2284, 0.2153, 0.4465], ["Ga", 0.0615, 0.5173, 0.4518], ["In", 0.2682, 0.7734, 0.447], ["Ga", 0.5054, 0.9877, 0.4383], ["In", 0.732, 0.1966, 0.4463], ["Ga", 0.5023, 0.5258, 0.4534], ["In", 0.7604, 0.7209, 0.4659], ["As", 0.1285, 0.3731, 0.4026], ["As", 0.3827, 0.1201, 0.4], ["As", 0.1133, 0.884, 0.4031], ["As", 0.3936, 0.6387, 0.403], ["As", 0.612, 0.3735, 0.4101], ["As", 0.8832, 0.133, 0.3926], ["As", 0.6349, 0.8571, 0.4047], ["As", 0.892, 0.6159, 0.4108], ["Ga", 0.0045, 0.2591, 0.3549], ["In", 0.2466, 0.9972, 0.356], ["Ga", 0.0001, 0.7504, 0.3608], ["In", 0.2588, 0.5071, 0.3579], ["Ga", 0.5, 0.2572, 0.3597], ["In", 0.7461, 0.9934, 0.3559], ["Ga", 0.5093, 0.7562, 0.357], ["In", 0.7482, 0.4976, 0.3623], ["As", 0.1151, 0.125, 0.3125], ["As", 0.385, 0.375, 0.3125], ["As", 0.1151, 0.625, 0.3125], ["As", 0.385, 0.875, 0.3125], ["As", 0.6151, 0.125, 0.3125], ["As", 0.885, 0.375, 0.3125], ["As", 0.6151, 0.625, 0.3125], ["As", 0.885, 0.875, 0.3125], ["Ga", 0.0, 0.0, 0.2679], ["In", 0.25, 0.25, 0.2679], ["Ga", 0.0, 0.5, 0.2679], ["In", 0.25, 0.75, 0.2679], ["Ga", 0.5, 0.0, 0.2679], ["In", 0.75, 0.25, 0.2679], ["Ga", 0.5, 0.5, 0.2679], ["In", 0.75, 0.75, 0.2679], ["As", 0.1151, 0.375, 0.2232], ["As", 0.385, 0.125, 0.2232], ["As", 0.1151, 0.875, 0.2232], ["As", 0.385, 0.625, 0.2232], ["As", 0.6151, 0.375, 0.2232], ["As", 0.885, 0.125, 0.2232], ["As", 0.6151, 0.875, 0.2232], ["As", 0.885, 0.625, 0.2232], ["Ga", 0.0, 0.25, 0.1786], ["In", 0.25, 0.0, 0.1786], ["Ga", 0.0, 0.75, 0.1786], ["In", 0.25, 0.5, 0.1786], ["Ga", 0.5, 0.25, 0.1786], ["In", 0.75, 0.0, 0.1786], ["Ga", 0.5, 0.75, 0.1786], ["In", 0.75, 0.5, 0.1786], ["As", 0.1151, 0.125, 0.1339], ["As", 0.385, 0.375, 0.1339], ["As", 0.1151, 0.625, 0.1339], ["As", 0.385, 0.875, 0.1339], ["As", 0.6151, 0.125, 0.1339], ["As", 0.885, 0.375, 0.1339], ["As", 0.6151, 0.625, 0.1339], ["As", 0.885, 0.875, 0.1339], ["Ga", 0.0004, 0.0001, 0.0876], ["In", 0.2505, 0.2481, 0.0912], ["Ga", 0.9893, 0.5055, 0.0904], ["In", 0.247, 0.7495, 0.0867], ["Ga", 0.5052, 0.9964, 0.0927], ["In", 0.7552, 0.2474, 0.0859], ["Ga", 0.5041, 0.4977, 0.0904], ["In", 0.747, 0.7499, 0.0883], ["As", 0.1148, 0.3836, 0.0522], ["As", 0.3805, 0.108, 0.0514], ["As", 0.0967, 0.8628, 0.0389], ["As", 0.3993, 0.6275, 0.0457], ["As", 0.6116, 0.3751, 0.0417], ["As", 0.901, 0.1292, 0.039], ["As", 0.6164, 0.8852, 0.0454], ["As", 0.8578, 0.6065, 0.0412], ["Ga", 0.0486, 0.2519, 0.0008], ["In", 0.258, 0.9788, 0.0043], ["Ga", 0.9495, 0.7429, 0.9968], ["In", 0.2736, 0.4801, 0.0117], ["Ga", 0.4676, 0.254, 0.0098], ["In", 0.7694, 0.9864, 0.0006], ["Ga", 0.5011, 0.7624, 0.9997], ["In", 0.6998, 0.5139, 0.9851], ["O", 0.5784, 0.2406, 0.565], ["Ga", 0.3662, 0.8925, 0.9283], ["O", 0.3382, 0.8636, 0.7623], ["O", 0.9601, 0.7449, 0.8614], ["Ga", 0.9234, 0.6411, 0.8976], ["O", 0.7564, 0.5352, 0.8328], ["Ga", 0.2857, 0.1784, 0.5464], ["O", 0.0471, 0.2631, 0.8645], ["O", 0.2488, 0.5563, 0.7296], ["O", 0.4193, 0.0884, 0.5336], ["O", 0.1133, 0.4389, 0.5004], ["O", 0.4932, 0.8685, 0.5623], ["Hf", 0.2707, 0.652, 0.6804], ["Hf", 0.2765, 0.3829, 0.6255], ["O", 0.3174, 0.6939, 0.8231], ["O", 0.7719, 0.0771, 0.6399], ["O", 0.7928, 0.4129, 0.9379], ["O", 0.998, 0.5333, 0.5776], ["Ga", 0.3523, 0.1225, 0.8418], ["Hf", 0.074, 0.1166, 0.8405], ["O", 0.9923, 0.537, 0.7042], ["Hf", 0.9715, 0.0523, 0.7312], ["Ga", 0.6081, 0.2135, 0.8432], ["Ga", 0.062, 0.1023, 0.5277], ["Ga", 0.2789, 0.4286, 0.5118], ["Ga", 0.033, 0.8287, 0.6709], ["Hf", 0.2944, 0.2034, 0.9413], ["Ga", 0.5394, 0.3203, 0.6971], ["O", 0.3356, 0.4454, 0.7961], ["O", 0.5922, 0.0899, 0.4677], ["O", 0.7269, 0.7409, 0.6914], ["Hf", 0.6415, 0.0324, 0.6714], ["Hf", 0.9325, 0.3188, 0.9044], ["Hf", 0.987, 0.5489, 0.6435], ["O", 0.2256, 0.0465, 0.8191], ["O", 0.5155, 0.8885, 0.914], ["Hf", 0.6559, 0.6513, 0.8051], ["Hf", 0.9175, 0.0145, 0.6191], ["O", 0.9261, 0.9419, 0.6859], ["O", 0.5959, 0.6125, 0.6462], ["Ga", 0.4995, 0.3484, 0.9257], ["O", 0.2405, 0.4349, 0.5668], ["O", 0.1293, 0.225, 0.5523], ["O", 0.5349, 0.5311, 0.8426], ["O", 0.7676, 0.634, 0.9102], ["O", 0.3756, 0.7464, 0.6348], ["O", 0.8854, 0.9596, 0.7712], ["O", 0.859, 0.0873, 0.4766], ["Hf", 0.6111, 0.6187, 0.7119], ["O", 0.8199, 0.8663, 0.5982], ["Ga", 0.725, 0.7706, 0.936], ["O", 0.6706, 0.0757, 0.8574], ["Ga", 0.5821, 0.1353, 0.5217], ["O", 0.0977, 0.3789, 0.6254], ["Ga", 0.0087, 0.2981, 0.7619], ["O", 0.5017, 0.0762, 0.6328], ["O", 0.3495, 0.3655, 0.913], ["O", 0.6949, 0.039, 0.5464], ["O", 0.9445, 0.0335, 0.5559], ["O", 0.3965, 0.5085, 0.4936], ["O", 0.8386, 0.8326, 0.9714], ["O", 0.3064, 0.9243, 0.5942], ["O", 0.958, 0.9935, 0.8535], ["O", 0.3701, 0.8315, 0.9804], ["O", 0.4477, 0.3394, 0.7397], ["O", 0.1578, 0.1677, 0.9758], ["Hf", 0.7648, 0.7333, 0.6322], ["O", 0.9732, 0.9019, 0.4871], ["O", 0.6945, 0.2571, 0.5036], ["Hf", 0.4982, 0.4082, 0.7986], ["Ga", 0.4625, 0.8246, 0.7305], ["O", 0.1973, 0.023, 0.5427], ["Ga", 0.4548, 0.6253, 0.6185], ["O", 0.5976, 0.7686, 0.755], ["O", 0.6468, 0.4404, 0.6894], ["O", 0.2771, 0.8608, 0.8849], ["O", 0.2002, 0.5176, 0.866], ["O", 0.0015, 0.1584, 0.788], ["Ga", 0.2922, 0.5118, 0.9098], ["O", 0.5972, 0.3225, 0.8829], ["O", 0.0544, 0.5873, 0.7953], ["O", 0.9101, 0.3127, 0.5537], ["O", 0.7051, 0.356, 0.615], ["O", 0.2311, 0.8164, 0.5076], ["Ga", 0.7562, 0.3245, 0.6674], ["O", 0.6989, 0.9707, 0.7218], ["O", 0.1272, 0.8463, 0.7994], ["Hf", 0.7733, 0.8322, 0.7447], ["Hf", 0.4469, 0.9046, 0.627], ["O", 0.4751, 0.9258, 0.6884], ["Ga", 0.1557, 0.9066, 0.5844], ["O", 0.9014, 0.1583, 0.9164], ["O", 0.3329, 0.3237, 0.9943], ["O", 0.5156, 0.5257, 0.5798], ["O", 0.0124, 0.358, 0.9602], ["O", 0.624, 0.6998, 0.9715], ["O", 0.896, 0.3783, 0.66], ["O", 0.6085, 0.6171, 0.4859], ["Hf", 0.0638, 0.3855, 0.5582], ["O", 0.8207, 0.58, 0.6157], ["O", 0.9879, 0.2226, 0.7124], ["O", 0.6537, 0.2143, 0.689], ["O", 0.0781, 0.7871, 0.5656], ["O", 0.4354, 0.9818, 0.8381], ["O", 0.6542, 0.3124, 0.8005], ["O", 0.2019, 0.5248, 0.9559], ["O", 0.0017, 0.1502, 0.6313], ["O", 0.742, 0.8532, 0.5086], ["Hf", 0.5811, 0.9105, 0.8628], ["Hf", 0.2108, 0.5595, 0.8114], ["Hf", 0.2761, 0.3937, 0.7355], ["O", 0.767, 0.793, 0.8067], ["O", 0.5487, 0.7538, 0.8414], ["Hf", 0.0512, 0.7633, 0.5087], ["O", 0.4795, 0.2142, 0.9541], ["O", 0.3587, 0.5248, 0.6457], ["O", 0.484, 0.3402, 0.6432], ["O", 0.9906, 0.6545, 0.952], ["Ga", 0.837, 0.9816, 0.5149], ["O", 0.9369, 0.7576, 0.7553], ["O", 0.8078, 0.3402, 0.8625], ["Hf", 0.6658, 0.8779, 0.5642], ["O", 0.9368, 0.7182, 0.6528], ["O", 0.7355, 0.8697, 0.8914], ["Hf", 0.7014, 0.4672, 0.892], ["O", 0.334, 0.2375, 0.5964], ["O", 0.8999, 0.6712, 0.5152], ["O", 0.5784, 0.479, 0.9377], ["O", 0.2494, 0.3253, 0.6819], ["O", 0.622, 0.878, 0.6287], ["Ga", 0.6139, 0.5871, 0.5403], ["O", 0.4582, 0.2274, 0.8245], ["O", 0.4466, 0.6789, 0.7075], ["O", 0.5641, 0.5365, 0.7659], ["O", 0.6805, 0.7026, 0.571], ["O", 0.2597, 0.1641, 0.8838], ["O", 0.1456, 0.6084, 0.6456], ["Hf", 0.7458, 0.3225, 0.5545], ["O", 0.7234, 0.0388, 0.9454], ["Ga", 0.8595, 0.5869, 0.5594], ["O", 0.0723, 0.9289, 0.6298], ["Ga", 0.0156, 0.2768, 0.6593], ["Ga", 0.0512, 0.5077, 0.9476], ["O", 0.8947, 0.4034, 0.7717], ["O", 0.0942, 0.1162, 0.4728], ["O", 0.3033, 0.2743, 0.5008], ["Ga", 0.1864, 0.8746, 0.7463], ["O", 0.1468, 0.357, 0.7692], ["O", 0.4094, 0.9059, 0.4719], ["Hf", 0.933, 0.5842, 0.7549], ["Hf", 0.3548, 0.9262, 0.529], ["Ga", 0.4862, 0.2112, 0.6071], ["O", 0.1645, 0.7865, 0.7002], ["O", 0.7402, 0.4884, 0.5422], ["Hf", 0.9514, 0.841, 0.8143], ["Ga", 0.5959, 0.4585, 0.6274], ["O", 0.9816, 0.496, 0.897], ["O", 0.3228, 0.0336, 0.949], ["O", 0.125, 0.0064, 0.731], ["Hf", 0.8055, 0.0362, 0.8959], ["O", 0.7579, 0.6162, 0.7533], ["Hf", 0.287, 0.8749, 0.8271], ["Ga", 0.7888, 0.3909, 0.8106], ["O", 0.3914, 0.6292, 0.9097], ["O", 0.1227, 0.6538, 0.4672], ["Ga", 0.4365, 0.6509, 0.8592]]}, "structure_after_r2scan": {"lattice_angstrom": [[11.782, 0.0, 0.0], [0.0, 11.782, 0.0], [0.0, 0.0, 32.986]], "sites_fractional": [["Ga", 0.983, 0.0251, 0.4452], ["In", 0.2269, 0.2166, 0.4465], ["Ga", 0.0571, 0.5206, 0.4493], ["In", 0.2656, 0.7754, 0.4469], ["Ga", 0.5027, 0.9874, 0.4385], ["In", 0.7286, 0.1944, 0.4471], ["Ga", 0.5008, 0.5283, 0.4524], ["In", 0.7586, 0.7229, 0.4659], ["As", 0.1262, 0.3723, 0.4016], ["As", 0.3823, 0.1223, 0.4003], ["As", 0.111, 0.8844, 0.4029], ["As", 0.3918, 0.6412, 0.4026], ["As", 0.6094, 0.3731, 0.4105], ["As", 0.8806, 0.1353, 0.3926], ["As", 0.6326, 0.856, 0.4051], ["As", 0.8897, 0.6188, 0.4099], ["Ga", 0.0046, 0.2582, 0.3545], ["In", 0.2472, 0.9976, 0.3565], ["Ga", 0.0002, 0.7506, 0.3605], ["In", 0.2588, 0.5065, 0.3582], ["Ga", 0.5, 0.2573, 0.3596], ["In", 0.7454, 0.9926, 0.3566], ["Ga", 0.5086, 0.7563, 0.3568], ["In", 0.7469, 0.4961, 0.3626], ["As", 0.1151, 0.125, 0.3125], ["As", 0.385, 0.375, 0.3125], ["As", 0.1151, 0.625, 0.3125], ["As", 0.385, 0.875, 0.3125], ["As", 0.6151, 0.125, 0.3125], ["As", 0.885, 0.375, 0.3125], ["As", 0.6151, 0.625, 0.3125], ["As", 0.885, 0.875, 0.3125], ["Ga", 0.0, 0.0, 0.2679], ["In", 0.25, 0.25, 0.2679], ["Ga", 0.0, 0.5, 0.2679], ["In", 0.25, 0.75, 0.2679], ["Ga", 0.5, 0.0, 0.2679], ["In", 0.75, 0.25, 0.2679], ["Ga", 0.5, 0.5, 0.2679], ["In", 0.75, 0.75, 0.2679], ["As", 0.1151, 0.375, 0.2232], ["As", 0.385, 0.125, 0.2232], ["As", 0.1151, 0.875, 0.2232], ["As", 0.385, 0.625, 0.2232], ["As", 0.6151, 0.375, 0.2232], ["As", 0.885, 0.125, 0.2232], ["As", 0.6151, 0.875, 0.2232], ["As", 0.885, 0.625, 0.2232], ["Ga", 0.0, 0.25, 0.1786], ["In", 0.25, 0.0, 0.1786], ["Ga", 0.0, 0.75, 0.1786], ["In", 0.25, 0.5, 0.1786], ["Ga", 0.5, 0.25, 0.1786], ["In", 0.75, 0.0, 0.1786], ["Ga", 0.5, 0.75, 0.1786], ["In", 0.75, 0.5, 0.1786], ["As", 0.1151, 0.125, 0.1339], ["As", 0.385, 0.375, 0.1339], ["As", 0.1151, 0.625, 0.1339], ["As", 0.385, 0.875, 0.1339], ["As", 0.6151, 0.125, 0.1339], ["As", 0.885, 0.375, 0.1339], ["As", 0.6151, 0.625, 0.1339], ["As", 0.885, 0.875, 0.1339], ["Ga", 0.0021, 0.9981, 0.0872], ["In", 0.2496, 0.2489, 0.091], ["Ga", 0.9899, 0.5048, 0.0902], ["In", 0.248, 0.7488, 0.0864], ["Ga", 0.506, 0.9961, 0.0916], ["In", 0.7556, 0.2468, 0.0859], ["Ga", 0.5049, 0.4966, 0.09], ["In", 0.7464, 0.7514, 0.0877], ["As", 0.1142, 0.3843, 0.0502], ["As", 0.3786, 0.107, 0.0507], ["As", 0.0982, 0.8601, 0.0374], ["As", 0.4015, 0.6276, 0.0451], ["As", 0.6117, 0.3727, 0.041], ["As", 0.904, 0.1299, 0.039], ["As", 0.6198, 0.8883, 0.0426], ["As", 0.8576, 0.6049, 0.0412], ["Ga", 0.0521, 0.2471, 0.9995], ["In", 0.2548, 0.9829, 0.0022], ["Ga", 0.9513, 0.7386, 0.9962], ["In", 0.2759, 0.4803, 0.0103], ["Ga", 0.4666, 0.2508, 0.0091], ["In", 0.7791, 0.9866, 0.9976], ["Ga", 0.5035, 0.7614, 0.9988], ["In", 0.7039, 0.5117, 0.985], ["O", 0.5744, 0.2392, 0.5669], ["Ga", 0.3694, 0.8871, 0.9274], ["O", 0.3388, 0.8582, 0.7614], ["O", 0.9617, 0.735, 0.8596], ["Ga", 0.9261, 0.6374, 0.8976], ["O", 0.7499, 0.528, 0.8328], ["Ga", 0.2838, 0.1859, 0.547], ["O", 0.0553, 0.2867, 0.8525], ["O", 0.2498, 0.5462, 0.7274], ["O", 0.414, 0.0914, 0.5341], ["O", 0.1105, 0.4389, 0.4966], ["O", 0.4936, 0.8707, 0.5614], ["Hf", 0.2738, 0.6425, 0.6788], ["Hf", 0.2504, 0.403, 0.6223], ["O", 0.3145, 0.6864, 0.8204], ["O", 0.7703, 0.0718, 0.6385], ["O", 0.8039, 0.4091, 0.9375], ["O", 0.9929, 0.5345, 0.5733], ["Ga", 0.3439, 0.1171, 0.8424], ["Hf", 0.0699, 0.1196, 0.8462], ["O", 0.9929, 0.5418, 0.7015], ["Hf", 0.9721, 0.0457, 0.7318], ["Ga", 0.6039, 0.2079, 0.8424], ["Ga", 0.0617, 0.1011, 0.527], ["Ga", 0.2744, 0.4325, 0.5094], ["Ga", 0.0314, 0.8246, 0.6698], ["Hf", 0.2951, 0.2002, 0.9409], ["Ga", 0.5492, 0.3149, 0.6983], ["O", 0.3304, 0.4349, 0.7925], ["O", 0.5899, 0.0869, 0.4685], ["O", 0.7322, 0.7317, 0.6903], ["Hf", 0.6398, 0.0295, 0.67], ["Hf", 0.9492, 0.3191, 0.8965], ["Hf", 0.9846, 0.534, 0.6406], ["O", 0.2177, 0.0375, 0.8213], ["O", 0.5199, 0.8913, 0.9138], ["Hf", 0.652, 0.6451, 0.804], ["Hf", 0.9205, 0.0159, 0.6197], ["O", 0.9241, 0.935, 0.6857], ["O", 0.5985, 0.6021, 0.6462], ["Ga", 0.5023, 0.3424, 0.925], ["O", 0.2326, 0.4432, 0.5639], ["O", 0.1273, 0.2271, 0.5501], ["O", 0.5247, 0.5273, 0.8387], ["O", 0.77, 0.6296, 0.9094], ["O", 0.3761, 0.7375, 0.6328], ["O", 0.8825, 0.9509, 0.77], ["O", 0.8574, 0.0901, 0.4775], ["Hf", 0.6139, 0.6104, 0.7109], ["O", 0.821, 0.8655, 0.598], ["Ga", 0.7276, 0.7661, 0.9351], ["O", 0.6741, 0.0712, 0.855], ["Ga", 0.5773, 0.1364, 0.5224], ["O", 0.0787, 0.3753, 0.6174], ["Ga", 0.0054, 0.2872, 0.7663], ["O", 0.4961, 0.0737, 0.6327], ["O", 0.3526, 0.3582, 0.911], ["O", 0.6931, 0.0399, 0.5468], ["O", 0.9441, 0.0361, 0.5565], ["O", 0.3935, 0.5119, 0.4921], ["O", 0.8415, 0.8283, 0.97], ["O", 0.3039, 0.9155, 0.5935], ["O", 0.9593, 0.9735, 0.8494], ["O", 0.3721, 0.8302, 0.9796], ["O", 0.4415, 0.3307, 0.7364], ["O", 0.1638, 0.1574, 0.9777], ["Hf", 0.7715, 0.7299, 0.6314], ["O", 0.9713, 0.9036, 0.487], ["O", 0.6821, 0.2595, 0.5031], ["Hf", 0.4924, 0.4025, 0.7965], ["Ga", 0.4617, 0.8161, 0.7291], ["O", 0.1948, 0.0223, 0.5434], ["Ga", 0.4589, 0.6166, 0.6189], ["O", 0.5965, 0.7594, 0.7533], ["O", 0.657, 0.4337, 0.6909], ["O", 0.2848, 0.8487, 0.8835], ["O", 0.2044, 0.5096, 0.8642], ["O", 0.0008, 0.1458, 0.7907], ["Ga", 0.2948, 0.5049, 0.9084], ["O", 0.6005, 0.3165, 0.8824], ["O", 0.054, 0.5832, 0.7932], ["O", 0.9038, 0.3076, 0.5478], ["O", 0.7165, 0.3515, 0.6154], ["O", 0.2279, 0.8167, 0.5078], ["Ga", 0.766, 0.3176, 0.6681], ["O", 0.6952, 0.9622, 0.7197], ["O", 0.1287, 0.8346, 0.7969], ["Hf", 0.7727, 0.8263, 0.7433], ["Hf", 0.4451, 0.8996, 0.6263], ["O", 0.4705, 0.9174, 0.6873], ["Ga", 0.1527, 0.9029, 0.5833], ["O", 0.9491, 0.1442, 0.8954], ["O", 0.3339, 0.3232, 0.9922], ["O", 0.5194, 0.5204, 0.5794], ["O", 0.0283, 0.3427, 0.954], ["O", 0.6258, 0.6969, 0.9703], ["O", 0.9066, 0.3727, 0.6624], ["O", 0.6074, 0.6175, 0.485], ["Hf", 0.0527, 0.3844, 0.5533], ["O", 0.8198, 0.5735, 0.6149], ["O", 0.9828, 0.2155, 0.7159], ["O", 0.6627, 0.2078, 0.6903], ["O", 0.0728, 0.7845, 0.5646], ["O", 0.434, 0.9797, 0.838], ["O", 0.649, 0.3065, 0.7995], ["O", 0.2041, 0.5207, 0.9541], ["O", 0.0031, 0.148, 0.6365], ["O", 0.7402, 0.8564, 0.508], ["Hf", 0.5811, 0.9087, 0.8618], ["Hf", 0.2094, 0.5501, 0.8094], ["Hf", 0.2679, 0.3835, 0.7321], ["O", 0.7655, 0.7848, 0.8056], ["O", 0.5465, 0.7514, 0.8407], ["Hf", 0.048, 0.7634, 0.5077], ["O", 0.4797, 0.2082, 0.9534], ["O", 0.3657, 0.514, 0.6467], ["O", 0.4966, 0.3337, 0.6451], ["O", 0.9903, 0.6452, 0.9521], ["Ga", 0.8359, 0.9837, 0.5156], ["O", 0.9354, 0.7496, 0.7522], ["O", 0.8106, 0.3334, 0.8613], ["Hf", 0.6663, 0.8784, 0.5643], ["O", 0.9452, 0.7112, 0.6483], ["O", 0.737, 0.8706, 0.8915], ["Hf", 0.7083, 0.4591, 0.8932], ["O", 0.327, 0.2512, 0.5971], ["O", 0.895, 0.6712, 0.5125], ["O", 0.5842, 0.4707, 0.9375], ["O", 0.1994, 0.3245, 0.6792], ["O", 0.621, 0.8746, 0.6284], ["Ga", 0.6122, 0.585, 0.5395], ["O", 0.4523, 0.2218, 0.8255], ["O", 0.4451, 0.6705, 0.7059], ["O", 0.5632, 0.5272, 0.7636], ["O", 0.6853, 0.7002, 0.5694], ["O", 0.244, 0.1638, 0.8834], ["O", 0.1599, 0.5674, 0.6426], ["Hf", 0.741, 0.3198, 0.5539], ["O", 0.7732, 0.0573, 0.9418], ["Ga", 0.8532, 0.589, 0.5576], ["O", 0.0726, 0.9259, 0.6294], ["Ga", 0.0368, 0.2745, 0.6643], ["Ga", 0.0534, 0.4995, 0.9466], ["O", 0.8927, 0.3975, 0.772], ["O", 0.0937, 0.1153, 0.4719], ["O", 0.3023, 0.2781, 0.5002], ["Ga", 0.1877, 0.8636, 0.7442], ["O", 0.1415, 0.3553, 0.7673], ["O", 0.4035, 0.9074, 0.4712], ["Hf", 0.9322, 0.5765, 0.753], ["Hf", 0.3519, 0.9275, 0.529], ["Ga", 0.4769, 0.2125, 0.6083], ["O", 0.1658, 0.7759, 0.697], ["O", 0.7376, 0.4856, 0.5408], ["Hf", 0.9532, 0.8301, 0.8121], ["Ga", 0.6016, 0.4493, 0.6271], ["O", 0.9869, 0.4935, 0.8949], ["O", 0.3228, 0.0303, 0.9456], ["O", 0.1246, 0.9957, 0.7298], ["Hf", 0.8201, 0.0279, 0.888], ["O", 0.7567, 0.6084, 0.7531], ["Hf", 0.2846, 0.8698, 0.8257], ["Ga", 0.7824, 0.3863, 0.8095], ["O", 0.3946, 0.6215, 0.9082], ["O", 0.1204, 0.6556, 0.4656], ["Ga", 0.4318, 0.648, 0.8571]]}, "definitions": "The barrier for holes is the channel's valence edge less the insulator's, and that for electrons is the insulator's conduction edge less the channel's. By our own rule, the glass's valence edge passes over one filled level for every 20 anions, which in oxides usually puts it 0.2 to 0.7 eV under the highest, and with nitrogen can put it further. Its conduction edge passes over up to as many empty levels that are spread over fewer than ten atoms.", "run_times": ["r²SCAN and HSE06 on the channel's crystal in our DFT code (8 atoms): 279 s on 16 vCPUs (AMD EPYC).", "melt, quench and vibrations of the glass with PET-MAD, 6 runs (110 atoms): 1,076 to 1,685 s each on 4 vCPUs (Intel Xeon).", "r²SCAN relaxation of the glass in our DFT code, 6 runs (110 atoms): 216 to 539 s each on 16 vCPUs (AMD EPYC).", "levels of the glass in our DFT code, once with HSE06 and twice with dielectric-dependent PBE0, 6 runs (110 atoms): 463 to 854 s each on 16 vCPUs (AMD EPYC, Intel Xeon).", "melt and quench of the insulator on the channel with PET-MAD, 10 runs (254 atoms): 666 to 1,337 s each on 16 vCPUs (AMD EPYC, Intel Xeon).", "r²SCAN relaxation of the stack in our DFT code, 10 runs (254 atoms): 360 to 1,750 s each on 16 vCPUs (AMD EPYC, Intel Xeon)."]}